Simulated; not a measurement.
{"fragment": "H", "formula": "H", "covered_by": "Si*, 25 in the cell, or 15.8 a nm²", "face": "PtSi(011)", "about": "Part of a network of reactions for the thermal atomic layer deposition of PtSi on itself. The slab was cut from the crystal at rev-vdW-DF2's lattice (a = 5.657, b = 3.626, c = 5.967 Å), and is 8.2 Å thick, with its lowest 50% of atoms held and Si outermost. In rev-vdW-DF2 it had the lowest surface energy of 37 endings of 9 low-index faces that aren't polar, each in its smallest cell, at chemical potentials midway between those of the film's equilibria with its two neighbouring solids. In rev-vdW-DF2's tests of this slab with Cl, CO and an adatom, a finer k-mesh than the energies' moved an energy of adsorption by up to 0.02 eV (1.4%), and more held layers by 0.11 eV (9.7%), where the percentages are of those energies' mean size.", "method": "Plane-wave PAW DFT in our DFT code. rev-vdW-DF2 made the structures and vibrations, from starts that learned potentials proposed, and r²SCAN+rVV10, optB88-vdW and RPBE are single points on those structures. optB88-vdW is close kin to rev-vdW-DF2, so their agreement shows little. RPBE has no dispersion, so it binds large fragments too weakly, to the slab and to each other. A star marks what is adsorbed. Energies are electronic, with no zero-point energy unless they say so. PET-MAD ran with D3 dispersion. The slab is Pt48Si48, with its lowest 48 atoms held, in a cell of 1.58 nm² by 25 Å, with a dipole correction. Its k-mesh is 2×2 shifted for structures and 2×2 shifted for energies, which are extrapolated from a Gaussian smearing of 0.2 eV. Each energy had a search for lower electronic states. rev-vdW-DF2's also tested for a magnet, and the other methods have spin only where it found one. In a bond or a structure the slab's atoms are marked (s) and the layer's (l), and z is from the slab's highest atom under the layer alone. Atoms count as bonded within 1.22 times the sum of their covalent radii plus 0.1 Å, and hollows of different stacking aren't told apart. Wavenumbers are with the slab held still, so by the reduced mass the stretch of a bond to one of its atoms is too low, by up to about half where that atom is much the lighter. The layer is held still too, so the stretch of a heavy atom's bond to one of its light atoms can be several times too low. The layer serves as the surface. Its atoms stay near their places in the lowest arrangement found in which all touch the slab, and none of the slab's moves by over about 1.8 Å. Each energy is taken against that layer alone. Whatever the equation names is added to the whole layer. Whether such a layer would form, or last at a process's temperature, isn't tested here.", "the_layer_alone_in_rev-vdW-DF2": {"copies_by_their_bonds": {"Si to 1 Pt and 1 Si": 13, "Si to 1 Si": 7, "Si to 1 Pt and 2 Si": 2, "Si to 2 Pt and 1 Si": 2, "no bond to the slab": 1}, "contacts_of_bonding_length_between_copies": {"Si–Si": 39}, "it_rebuilds_the_face": "It moves atoms of the slab by up to about 0.8 Å."}, "known_errors": ["Against 9 binding energies of H, O and small molecules on Ru, Rh and Ir, derived from measurements, the mean absolute error was 0.33 eV (29% of the mean size) in rev-vdW-DF2, 0.49 (43%) in r²SCAN+rVV10, 0.33 (29%) in optB88-vdW and 0.29 (25%) in RPBE. In rev-vdW-DF2, all of them were too strong. RPBE's error is mostly that of NH₃ and two alkanes, which it binds too weakly or not at all. In rev-vdW-DF2, 7 differences between them of over 0.2 eV (0.61 on average) were 25% off, and 100% had the right sign. So rev-vdW-DF2 missed our pass mark (0.2 eV and 25%, with differences under 50% off and 85% right in sign). Trends between faces are barely tested. No measured case had a halogen, a precursor or a large ligand, or was on Mo or a compound.", "That check is of clean faces. Among spectators only two values were checked, water's binding among O on Ru and CO's barrier to burning among O on Rh (with 0.44 of a layer, against the measured 0.5), and the mean absolute error was 0.18 eV (20% of the mean size) in rev-vdW-DF2, 0.33 (37%) in r²SCAN+rVV10, 0.18 (21%) in optB88-vdW and 0.27 (30%) in RPBE. These are too few for a pass.", "A lower arrangement may exist. A fragment that is no step's reactant has seldom had such a start.", "Of 161 random states and tops on covered faces, a search twice as long from another seed found one lower by over 0.1 eV for 29 (18%), by 1.12 eV at most, and only a higher one for 25. It found one for 1 of the 2 that had none.", "In 14 random cases with no spin in the narrower cells, VASP's r²SCAN+rVV10 gave the saddles' heights over their two ends within 0.008 eV of this program's on average (1.0% of their mean size), and 0.04 eV at worst."], "search": "The learned potential PET-MAD relaxed 32 starts. Another learned potential relaxed the lowest again, with more starts. DFT relaxed 5 of the proposed structures.", "reaction": "0.5 H2(g) → H*", "its_energy_eV": {"covered": {"rev-vdW-DF2": -0.64, "r²SCAN+rVV10": -0.64, "optB88-vdW": -0.77, "RPBE": -0.47, "range": "0.30 eV, 48% of their mean size (0.13 eV without RPBE)", "signs": "agree"}, "clean": {"rev-vdW-DF2": -0.64, "r²SCAN+rVV10": -0.82, "optB88-vdW": -0.64, "RPBE": -0.59}}, "rise_from_the_clean_face_eV": {"rev-vdW-DF2": 0.01, "r²SCAN+rVV10": 0.18, "optB88-vdW": -0.14, "RPBE": 0.12, "range": "0.32 eV, 284% of their mean size (0.32 eV without RPBE)", "signs": "differ"}, "in_rev-vdW-DF2": {"bonded": "H to 1 Si", "bonded_on_the_clean_face": "H to 1 Si", "bonds_to_the_slab_Å": {"H1–Si(l)": [1.5]}, "bader_charge_e": -0.62, "work_function_eV": {"the_layer_alone": 4.58, "with_it": 4.66}, "wavenumbers_cm-1": "500 590 2072", "structure_Å": "H1 0.00 0.00 4.03; Si(l) 0.04 0.34 2.57"}, "doubts": ["Some of these results are doubtful; see the notes after them."], "notes_on_the_results": {"doubts": ["H* moves distant atoms of the slab or the layer by up to 0.87 Å, so its energy may include a change of the face itself.", "In rev-vdW-DF2 1 of 5 starts of H* didn't stay as they were. The lowest of those moved an atom of the surface by 1.7 Å, 0.22 eV below the given state, which may be short-lived."]}, "run_times": ["a search for a fragment's layers with the learned potential PET-MAD (124 atoms): 2,722 s on 16 vCPUs (AMD EPYC).", "anneals by molecular dynamics, and relaxations with a learned potential, and not DFT (121 atoms): 119 s on one shared H100.", "relaxations with a learned potential, and not DFT, 2 runs (121 to 122 atoms): 1 to 5 s each on one shared H100.", "rev-vdW-DF2 relaxation of a slab in our DFT code, 10 runs (121 to 122 atoms): 104 to 451 s each on 16 vCPUs (AMD EPYC, Intel Xeon).", "rev-vdW-DF2 single point on a slab in our DFT code, with a search for lower electronic states, 3 runs (121 to 122 atoms): 32 to 317 s each on 16 vCPUs (AMD EPYC).", "a search for a fragment's poses with the learned potential PET-MAD (122 atoms): 172 s on 16 vCPUs (AMD EPYC).", "r²SCAN+rVV10 single point on a slab in our DFT code, with a search for lower electronic states, 2 runs (121 to 122 atoms): 200 to 257 s each on 16 vCPUs (AMD EPYC).", "optB88-vdW single point on a slab in our DFT code, with a search for lower electronic states, 2 runs (121 to 122 atoms): 61 to 66 s each on 16 vCPUs (AMD EPYC, Intel Xeon).", "RPBE single point on a slab in our DFT code, with a search for lower electronic states, 2 runs (121 to 122 atoms): 37 to 42 s each on 16 vCPUs (AMD EPYC).", "rev-vdW-DF2 force constants of an adsorbate by finite differences in our DFT code (122 atoms): 102 s on 16 vCPUs (AMD EPYC)."]}